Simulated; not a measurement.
{"formula": "VPd2", "space_group": "Immm", "property": "lattice thermal conductivity", "of": {"temperature_K": 600}, "method": {"name": "the phonons' Boltzmann equation with three-phonon, four-phonon and isotope scattering but none by electrons or spins, and wave-like tunnelling between branches, on forces from r²SCAN", "program": "The DFT code, phono3py 4.13 and FourPhonon 1.3, with our own scripts for the force constants", "known_error": "In our test on six metals, against the lattice's part in published calculations that have the electrons' scattering, three came within 15% and three were about 2 to 4 times too high, and four carbides and nitrides that we checked for their high values were 4 to 9 times too high."}, "notes": ["The conductivity is a mean over directions, for the perfect lattice as it is at 0 K, whether or not that survives to this temperature.", "The force constants were fitted to the forces in 108 randomly displaced supercells, without the long-range forces of Born charges, which need a gap.", "In r²SCAN the crystal has no gap, or one of under 0.1 eV. Heat that electrons carry, which is most of a good metal's, is left out, and so is their scattering of phonons. In our test, InAs, InSb and black phosphorus, whose calculated gaps are under 0.1 eV, came within 13% of their measured conductivities. Cu, TiC and θ-TaN came within 15% of the lattice's part in published calculations that have that scattering, but W was 4 times as high. Al was about 2 to 3.5 times as high as published even without it.", "The strongest bonds set the cubic forces' share, which says little of a loosely held atom.", "The carriers' medians are weighted by the heat that each mode carries, and that of the free path needn't be the product of the other two. These medians follow whichever modes still carry the heat, so more scattering can raise them.", "The carriers' speed along a direction is only its part that way, and the figures that name no direction are of the mean.", "Branches are counted from the lowest at each wavevector.", "The phonons' mesh has 5,950 wavevectors, and a listed mode's share of the heat is that of all its equivalent wavevectors together. The modes nearest Γ also stand for the longer waves that the mesh misses, so their shares, and those of the lowest frequencies, depend on the mesh.", "Tunnelling between branches is in the conductivity, and is left out of the shares of the heat and of the medians. Tunnelling isn't calculated again for any figure in grains, with one isotope or without four-phonon scattering.", "The grains' walls are taken to scatter every phonon.", "The heat capacity and the diffusivity too are the vibrations' alone.", "The supercells' electrons are smeared by 0.2 eV, which weakens any anomaly that comes from the Fermi surface.", "Wavevectors q are in the reciprocal axes of the conventional cell.", "The remaining notes are on the crystal's structure and ground state.", "r²SCAN can give a metal moments that are too large, or that the real one lacks, and can choose the wrong order.", "r²SCAN's large moments on V made several metals' volumes over 5% too large in our tests."], "caution": "The crystal's structure or ground state is in some doubt; see the notes after the results.", "structure": {"cell": {"a": 2.746, "b": 3.805, "c": 8.282}, "sites": [["V", "2a", 0, 0, 0], ["Pd", "4i", 0, 0, 0.3367]], "relaxed_in": "r²SCAN", "starting_structure": "a measured one from the Crystallography Open Database"}, "values": {"conductivity_W_per_m_K": 4.7, "conductivity_by_axis_W_per_m_K": {"a": 6.7, "b": 4.2, "c": 3.2}, "isotopically_pure_conductivity_W_per_m_K": 4.8, "conductivity_in_100_nm_grains_W_per_m_K": 4.0, "lattice_thermal_diffusivity_mm2_per_s": 1.7, "isochoric_heat_capacity_MJ_per_m3_K": 2.83, "heat_carriers": {"median_free_path_nm": 6.5, "median_speed_km_per_s": 2.2, "median_lifetime_ps": 2.9, "percent_of_heat_capacity_that_carries_half_the_heat": 4.8}, "heat_carriers_along_the_best_direction": {"median_speed_km_per_s": 1.7, "median_lifetime_ps": 2.6, "percent_of_heat_capacity_that_carries_half_the_heat": 6.2}, "heat_carriers_along_the_worst_direction": {"median_speed_km_per_s": 2.0, "median_lifetime_ps": 3.6, "percent_of_heat_capacity_that_carries_half_the_heat": 0.88}, "frequency_below_which_heat_is_carried_cm-1": {"50%": 94, "90%": 174}, "percent_of_heat_by_frequency_cm-1": {"0 to 20": 4, "20 to 40": 13, "40 to 60": 12, "60 to 80": 13, "80 to 100": 11, "100 to 120": 12, "120 to 140": 11, "140 to 160": 9, "160 to 180": 9, "180 to 200": 5, "over 200": 3}, "percent_of_heat_by_branch": {"1": 23, "2": 20, "3": 29, "4": 11, "5": 5, "6": 6, "7 to 9": 5}, "modes_that_carry_the_most_heat": [{"branch": 3, "at": "q = (0, 1/17, 0)", "equivalent_wavevectors": 2, "frequency_cm-1": 25, "speed_km_per_s": 4.8, "lifetime_ps": 84, "percent_of_heat": 2.6}, {"branch": 3, "at": "q = (1/25, 0, 1/7)", "equivalent_wavevectors": 4, "frequency_cm-1": 36, "speed_km_per_s": 4.7, "lifetime_ps": 27, "percent_of_heat": 1.4}, {"branch": 3, "at": "q = (1/25, 1/17, 1/7)", "equivalent_wavevectors": 8, "frequency_cm-1": 49, "speed_km_per_s": 5.2, "lifetime_ps": 11, "percent_of_heat": 1.2}, {"branch": 3, "at": "q = (0, 0, 1/7)", "equivalent_wavevectors": 2, "frequency_cm-1": 31, "speed_km_per_s": 5.2, "lifetime_ps": 24, "percent_of_heat": 1.0}, {"branch": 3, "at": "q = (0, 1/17, 1/7)", "equivalent_wavevectors": 4, "frequency_cm-1": 44, "speed_km_per_s": 5.5, "lifetime_ps": 12, "percent_of_heat": 0.9}, {"branch": 3, "at": "q = (1/25, 0, 0)", "equivalent_wavevectors": 2, "frequency_cm-1": 26, "speed_km_per_s": 5.3, "lifetime_ps": 24, "percent_of_heat": 0.8}, {"branch": 3, "at": "q = (1/25, 1/17, 0)", "equivalent_wavevectors": 4, "frequency_cm-1": 39, "speed_km_per_s": 5.4, "lifetime_ps": 12, "percent_of_heat": 0.8}, {"branch": 1, "at": "q = (1/25, 1/17, 1/7)", "equivalent_wavevectors": 8, "frequency_cm-1": 19, "speed_km_per_s": 2.7, "lifetime_ps": 24, "percent_of_heat": 0.8}], "heat_capacity_weighted_anharmonic_linewidth_percent_of_frequency": 2.1, "cubic_forces_at_classical_thermal_displacements_percent_of_harmonic": 23, "four_phonon_percent_of_heat_carrying_phonons_scattering": 14, "tunnelling_percent_of_conductivity": 2}, "ground_state": {"method": "r²SCAN", "program": "dft", "energy_above_hull_meV_per_atom": 0, "magnetic_order": "antiferromagnetic"}, "notes_on_the_results": {"notes": ["The forces are those of its antiferromagnetic order at 0 K. Its spins then have less symmetry than the crystal, so the fit averages the force constants over their domains, and misses the harmonic forces by 1.8%. Heat that the spins carry is left out, and so is their scattering of phonons.", "The conductivity would be 23% higher without four-phonon scattering, and 5% lower in the relaxation-time approximation.", "Our own correction for the longest sound waves, which phono3py's mesh samples poorly, gives 5% of the conductivity.", "A separate calculation of its harmonic spectrum, by frozen waves, found no imaginary mode at its own wavevectors.", "The remaining notes are on the crystal's structure and ground state.", "Learned potentials relaxed some other structures of this formula and put them higher, and DFT didn't calculate them, so one may still be lower.", "In its magnetic order, a distortion strains the crystal by up to 0.3%, which is averaged out in the structure that is given."]}, "run_times": {"this_property": ["Drawing of randomly displaced supercells: 1 s on 4 vCPUs (AMD EPYC).", "r²SCAN single point, 112 runs (spin-polarised): from 42 s (18 atoms, 54 k-points) to 13 min (30 atoms, 128 k-points) on 16 vCPUs, summing to 5.5 h.", "phono3py and FourPhonon, phonon Boltzmann transport with three-phonon scattering and randomly sampled four-phonon processes, after a fit of force constants to given forces (3 atoms, 5,950 three-phonon q-points): 5.2 min on 16 vCPUs (AMD EPYC).", "Together these used 89 vCPU-hours."]}}